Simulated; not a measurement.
{"formula": "YbRuB4", "space_group": "Pbam", "property": "magnetic moments under pressure", "method": {"name": "r²SCAN, from cells of slightly less and more volume with the shape and atoms relaxed, at 0 K", "program": "dft", "known_error": "In our tests of r²SCAN on three strongly magnetic metals, the net moment's fall with pressure was within 12% of the measured one in two of them, but three times too small in YFe₂, and in 29 crystals whose d ln m/d ln V was 1 or more, another meta-GGA found no magnetic order in half, and typically differed by a factor of two in the rest."}, "notes": ["The values leave out spin–orbit coupling.", "The remaining notes are on the crystal's structure and ground state.", "r²SCAN binds trivalent Yb too weakly, by about 0.6 eV for each Yb atom beyond its usual error, and divalent YbCl₂ by 0.4, in our tests against measurement. It also puts Yb's filled 4f levels too high, which narrows the gap of a compound of divalent Yb or closes it."], "caution": "The crystal's structure or ground state is in some doubt; see the notes after the results.", "structure": {"cell": {"a": 5.927, "b": 11.467, "c": 3.493}, "sites": [["Yb", "4g", 0.1292, 0.1498, 0], ["Ru", "4g", 0.1379, 0.4099, 0], ["B", "4h", 0.0245, 0.6925, 0.5], ["B", "4h", 0.1133, 0.5474, 0.5], ["B", "4h", 0.135, 0.9696, 0.5], ["B", "4h", 0.2114, 0.8142, 0.5]], "relaxed_in": "r²SCAN", "starting_structure": "a calculated one from the Open Quantum Materials Database"}, "values": {"log_moment_slope_with_log_volume": 2.05, "hydrostatic_bulk_modulus_GPa": 221}, "ground_state": {"method": "r²SCAN", "program": "dft", "energy_above_hull_meV_per_atom": 0, "magnetic_order": "antiferromagnetic"}, "notes_on_the_results": {"notes": ["With 2% less and more volume (steps of 0.02 in ln V), and the shape and atoms relaxed, in the same magnetic order, the pressure changes by +4.60 and −4.23 GPa, which is a bulk modulus of 221 GPa. Each 1% of volume changes a by 0.32%, b by 0.31% and c by 0.37%.", "The integral of the spin density's size, which is 0.08 μB per atom, changes by −4.10% when squeezed and by +4.12% when stretched, so d ln m/d ln V is 2.05.", "The remaining notes are on the crystal's structure and ground state.", "DFT often gives a metal weak moments that the real one lacks, so this one's may not be real.", "Spin–orbit coupling takes the ground state's density of states at the Fermi level from 0.48 to 0.66 per eV per atom. So large a change may come from a sharp peak, and is then unreliable."]}, "run_times": {"this_property": ["r²SCAN relaxation in a fixed cell, 6 runs (48 atoms, 180 k-points, spin-polarised): from 3.5 min (3 steps) to 12 min (4 steps) on 16 vCPUs, summing to 43 min."]}}